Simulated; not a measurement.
{"material": "amorphous SiO₂/largely crystalline HfO₂ with an oxide layer of 50% Ba and 50% Y, at 3.6×10¹⁴ cations/cm²", "family": "thinner and thicker dipole layers between amorphous silica and largely crystalline hafnia", "design": {"dopant": "Y", "codopant": "Ba", "share": 50, "cations": 4}, "added_cations_1e14_per_cm2": {"Ba": 1.81, "Y": 1.81}, "method": "Learned potentials made this structure. NEP89 quenched the two films, and PET-MAD relaxed them, and then, with every mass set to 25 u, melted the middle of the stack at 5000 K, held it at 3200 K for 4.5 ps, cooled it to 1400 K in 9 ps and then to 100 K, and relaxed it. r²SCAN at 500 eV (PAW, Γ point, dipole correction) then relaxed it for up to 12 steps, towards 0.12 eV/Å. Atoms tagged 0 stayed where the potentials put them, and those tagged 2 moved as one body. The undoped stacks' and crystalline oxides' values were calculated beforehand in the DFT code, with the same PAW files. A threshold shift is the vacuum step of a blank, which is the same stack with a layer of HfO₂, less this stack's. The blank's layer has as many cations as this one. What HSE06 adds to the blank is taken from a blank with eight. No cell was tested for whether bonds still join the silica to the hafnia.", "check_against_measurements": "At this dose the method failed its check. With La, Al and Y, mean shifts from the blank were 0.165 V off, where predicting no shift gives 0.166, though the three came out in the measured order. From the stack with no layer, which wasn't the check's zero, they were 0.05 V off. The measured values were interpolated or scaled from other doses, and the other elements and quantities are unchecked at this one. No measured shift was compared for Ba. Measured with Y alone, in other stacks: −0.14 V for 0.1 nm of its oxide, and −0.22 V for 0.7 nm (Zheng et al., IEEE Transactions on Electron Devices, 2022).", "limits": "There is no silicon channel, gate metal or fixed charge, and the layer was put at the interface by hand. The potentials have no explicit long-range electrostatics. PET-MAD's energies favour large dipoles more than r²SCAN's do, so it probably exaggerates differences between layers. The slab's free faces can set its gap. The melt's height is fixed by an assumed volume for each oxide, which the added thickness mostly repeats.", "note": "This is one small glass. Its step scatters from glass to glass by 0.6 to 1.2 V, depending on the layer, so only the mean of many is a prediction. A state's shares are as the DFT code divides it among the atoms, and another division would give other shares.", "zero_of_the_shifts": "The blank only adds HfO₂ to HfO₂, which should shift nothing, yet its vacuum step lies 0.21 ± 0.05 V from that of the stack with no layer, for an unknown cause. So the zero of these shifts is unsure by about that much, and those from the blank were mostly more negative than the measured ones.", "threshold_shift_of_all_cells_V": {"mean": -0.535, "standard_error": 0.074, "cells": 128, "mean_from_the_stack_with_no_layer": -0.322}, "r2SCAN": {"vacuum_step_hafnia_less_silica_eV": -1.258, "slab_gap_eV": 3.938, "highest_filled_state_shares": {"Si": 0.03, "O": 0.96, "Hf": 0.01, "Ba": 0.0, "Y": 0.0}, "lowest_empty_state_shares": {"Si": 0.0, "O": 0.42, "Hf": 0.57, "Ba": 0.0, "Y": 0.0}, "threshold_shift_V": -0.681, "largest_force_left_eV_per_angstrom": 0.11, "dopants": {"Ba": {"effective_coordination_number": 6.75, "oxygen_bond_angstrom": 2.833, "share_of_its_oxygens_on_Si": 0.47, "share_of_its_oxygens_on_Hf": 0.73}, "Y": {"effective_coordination_number": 4.37, "oxygen_bond_angstrom": 2.203, "share_of_its_oxygens_on_Si": 0.29, "share_of_its_oxygens_on_Hf": 0.71}}, "Si_O_Si_bridges": 44, "oxygens_on_one_Si": 9, "O_O_bonds": 0}, "structure_from_the_learned_potentials": {"cell_angstrom": [10.5, 10.5, 28.0], "elements": "Si O O Si O O O O O O O O O O Si O O O O Si O Si O Si O O O Si O O Si O Si Si O O O O O Si O O Si Si Si Si Si O O O O O O Si Si O O O Si Si Si Si O O O O O O Si Si O O O O O Hf O O Hf Hf O O O Hf Hf O Hf O Hf O O Hf O O O O O O O O O O Hf Hf O Hf O Hf Hf Hf O O Hf O O O O O O O O Hf O O O O O O Hf O O Hf O Hf Hf O Hf O Hf Hf Hf O O O O Ba O Y Y O Ba O O", "tags": "011000001100101101111111010100100110011011101011111001101100001100000110122221121212221222111222221221211121111121112211121121211222111122212122111111111", "positions_angstrom": [[5.218, 5.362, 8.081], [2.725, 6.644, 11.583], [8.285, 5.939, 9.88], [4.324, 3.213, 6.192], [1.137, 1.319, 6.007], [6.629, 0.207, 6.21], [0.399, 10.289, 8.162], [4.559, 6.758, 7.522], [1.736, 5.443, 9.421], [3.97, 2.359, 12.181], [2.836, 3.386, 5.55], [2.194, 7.564, 6.737], [1.015, 8.097, 9.884], [7.838, 1.337, 8.327], [1.363, 3.83, 9.228], [0.161, 6.299, 11.556], [4.456, 1.588, 6.32], [9.247, 9.415, 10.001], [6.756, 7.3, 11.603], [0.179, 1.069, 13.405], [5.593, 5.643, 9.634], [4.401, 9.819, 9.503], [3.718, 0.47, 10.426], [6.831, 5.926, 10.708], [0.028, 6.51, 5.589], [10.125, 10.451, 12.338], [10.154, 7.907, 7.742], [1.371, 6.626, 10.561], [5.563, 3.87, 5.315], [4.366, 4.037, 7.614], [2.411, 2.84, 11.936], [4.326, 9.26, 6.369], [7.028, 4.199, 6.017], [8.953, 4.679, 9.081], [2.606, 6.514, 14.214], [3.38, 8.829, 8.734], [7.637, 2.713, 6.226], [5.379, 8.965, 10.467], [6.006, 1.908, 10.411], [1.472, 2.885, 6.286], [6.119, 6.376, 14.903], [7.672, 9.61, 12.018], [6.168, 8.965, 11.938], [0.607, 7.782, 6.419], [3.01, 5.652, 12.887], [0.201, 0.11, 6.54], [8.876, 10.355, 11.282], [6.85, 4.733, 11.788], [1.517, 1.722, 12.694], [9.565, 2.137, 13.815], [5.382, 0.104, 12.365], [1.792, 2.91, 7.878], [9.182, 0.542, 6.229], [6.466, 7.916, 14.725], [7.495, 2.044, 9.739], [9.522, 5.233, 7.639], [7.779, 3.575, 9.329], [2.114, 2.978, 10.38], [10.381, 8.952, 8.975], [7.81, 1.194, 6.725], [5.103, 0.162, 6.762], [3.623, 8.076, 7.308], [10.271, 3.828, 9.565], [8.517, 1.358, 10.804], [5.194, 0.178, 8.369], [0.514, 9.245, 5.705], [6.644, 5.122, 7.312], [0.252, 3.848, 5.813], [9.777, 5.136, 6.051], [4.854, 1.233, 11.358], [2.162, 4.24, 12.711], [8.309, 4.967, 5.33], [0.124, 4.522, 19.042], [5.49, 8.546, 20.86], [5.491, 5.827, 20.675], [1.993, 7.082, 22.257], [1.992, 5.828, 20.675], [9.392, 10.378, 16.805], [6.155, 8.33, 18.132], [5.488, 1.826, 22.249], [0.028, 1.694, 18.481], [3.738, 0.533, 22.613], [7.572, 2.015, 18.063], [7.239, 9.664, 21.146], [0.24, 4.419, 21.163], [1.987, 3.301, 20.867], [4.169, 1.626, 18.888], [7.236, 2.973, 22.683], [8.986, 1.826, 22.251], [8.989, 3.304, 20.87], [2.267, 4.615, 16.821], [1.243, 6.303, 15.796], [7.238, 4.547, 18.987], [7.239, 8.228, 22.679], [1.983, 0.578, 20.662], [8.994, 5.832, 20.682], [8.986, 0.579, 20.662], [1.992, 8.548, 20.859], [0.343, 5.001, 14.595], [0.237, 2.973, 22.684], [5.488, 0.575, 20.661], [4.455, 5.033, 13.19], [3.739, 4.416, 21.156], [1.316, 3.254, 18.066], [3.488, 3.807, 19.045], [3.703, 5.59, 18.036], [3.741, 8.23, 22.678], [2.476, 8.819, 18.22], [6.652, 3.564, 17.193], [8.914, 5.533, 18.454], [7.262, 9.759, 18.998], [2.354, 7.038, 17.33], [5.49, 7.08, 22.258], [6.38, 3.363, 15.116], [3.932, 10.047, 18.971], [10.155, 6.501, 17.115], [7.236, 0.532, 22.618], [3.743, 5.785, 22.63], [6.21, 8.698, 16.175], [0.246, 7.791, 14.858], [0.685, 9.557, 18.63], [3.74, 9.664, 21.142], [4.422, 7.459, 18.539], [2.379, 9.711, 16.491], [7.24, 5.785, 22.636], [7.754, 7.203, 17.992], [8.99, 8.551, 20.868], [2.522, 1.605, 17.762], [9.529, 3.669, 15.084], [5.49, 3.3, 20.864], [0.248, 5.786, 22.639], [1.986, 1.826, 22.25], [8.584, 4.27, 16.797], [8.781, 0.711, 18.568], [6.389, 4.818, 13.732], [5.587, 8.522, 13.487], [0.241, 9.666, 21.144], [0.235, 0.531, 22.619], [8.992, 7.083, 22.264], [0.832, 0.555, 16.782], [7.239, 4.418, 21.161], [5.128, 4.93, 17.006], [3.737, 2.974, 22.679], [0.244, 8.229, 22.678], [0.582, 2.638, 16.222], [3.705, 2.958, 15.204], [5.14, 2.108, 17.363], [9.547, 6.645, 13.297], [9.12, 8.265, 16.346], [8.412, 4.953, 13.981], [2.741, 9.147, 13.802], [0.822, 0.326, 14.699], [8.07, 8.019, 14.46]]}, "structure_after_r2SCAN": {"cell_angstrom": [10.5, 10.5, 28.0], "elements": "Si O O Si O O O O O O O O O O Si O O O O Si O Si O Si O O O Si O O Si O Si Si O O O O O Si O O Si Si Si Si Si O O O O O O Si Si O O O Si Si Si Si O O O O O O Si Si O O O O O Hf O O Hf Hf O O O Hf Hf O Hf O Hf O O Hf O O O O O O O O O O Hf Hf O Hf O Hf Hf Hf O O Hf O O O O O O O O Hf O O O O O O Hf O O Hf O Hf Hf O Hf O Hf Hf Hf O O O O Ba O Y Y O Ba O O", "tags": "011000001100101101111111010100100110011011101011111001101100001100000110122221121212221222111222221221211121111121112211121121211222111122212122111111111", "positions_angstrom": [[5.218, 5.362, 8.081], [2.726, 6.67, 11.431], [8.319, 5.93, 9.869], [4.324, 3.213, 6.192], [1.137, 1.319, 6.007], [6.629, 0.207, 6.21], [0.399, 10.289, 8.162], [4.559, 6.758, 7.522], [1.701, 5.606, 9.208], [3.962, 2.295, 12.164], [2.836, 3.386, 5.55], [2.194, 7.564, 6.737], [1.042, 8.202, 9.886], [7.838, 1.337, 8.327], [1.461, 3.958, 9.141], [0.167, 6.329, 11.422], [4.456, 1.588, 6.32], [9.173, 9.387, 9.918], [6.797, 7.182, 11.63], [0.242, 1.231, 13.006], [5.588, 5.649, 9.619], [4.435, 9.783, 9.487], [3.748, 0.396, 10.455], [6.851, 5.847, 10.659], [0.028, 6.51, 5.589], [10.159, 10.428, 12.187], [10.154, 7.907, 7.742], [1.37, 6.681, 10.443], [5.563, 3.87, 5.315], [4.366, 4.037, 7.614], [2.5, 2.948, 11.739], [4.326, 9.26, 6.369], [7.028, 4.199, 6.017], [9.041, 4.677, 9.102], [2.646, 6.585, 14.036], [3.38, 8.829, 8.734], [7.637, 2.713, 6.226], [5.438, 8.894, 10.404], [5.948, 1.997, 10.298], [1.472, 2.885, 6.286], [6.0, 6.382, 14.773], [7.767, 9.429, 12.005], [6.199, 8.936, 11.878], [0.607, 7.782, 6.419], [3.03, 5.689, 12.734], [0.201, 0.11, 6.54], [8.848, 10.308, 11.218], [6.854, 4.574, 11.63], [1.355, 1.864, 12.012], [9.601, 2.231, 13.481], [5.59, 0.139, 12.224], [1.792, 2.91, 7.878], [9.182, 0.542, 6.229], [6.288, 7.932, 14.626], [7.478, 2.061, 9.717], [9.522, 5.233, 7.639], [7.888, 3.56, 9.318], [2.515, 3.351, 10.204], [10.381, 8.952, 8.975], [7.81, 1.194, 6.725], [5.103, 0.162, 6.762], [3.623, 8.076, 7.308], [10.395, 3.874, 9.6], [8.398, 1.3, 10.821], [5.194, 0.178, 8.369], [0.514, 9.245, 5.705], [6.644, 5.122, 7.312], [0.252, 3.848, 5.813], [9.777, 5.136, 6.051], [4.9, 1.24, 11.297], [2.209, 4.246, 12.666], [8.309, 4.967, 5.33], [0.082, 4.524, 18.681], [5.475, 8.528, 20.497], [5.476, 5.809, 20.312], [1.978, 7.063, 21.894], [1.977, 5.81, 20.312], [9.502, 10.43, 16.391], [6.015, 8.34, 17.927], [5.473, 1.808, 21.886], [0.148, 1.642, 18.122], [3.723, 0.515, 22.25], [7.779, 1.989, 17.592], [7.224, 9.646, 20.783], [0.225, 4.401, 20.8], [1.972, 3.283, 20.504], [4.094, 1.577, 18.541], [7.222, 2.955, 22.32], [8.972, 1.808, 21.888], [8.975, 3.286, 20.507], [2.221, 4.665, 16.467], [1.169, 6.389, 15.491], [7.223, 4.511, 18.664], [7.224, 8.21, 22.316], [1.968, 0.559, 20.299], [8.979, 5.814, 20.318], [8.972, 0.561, 20.299], [1.977, 8.53, 20.496], [0.297, 5.1, 14.32], [0.223, 2.954, 22.321], [5.473, 0.557, 20.298], [4.497, 5.113, 12.914], [3.725, 4.398, 20.792], [1.302, 3.303, 17.727], [3.433, 3.772, 18.681], [3.651, 5.576, 17.692], [3.726, 8.211, 22.315], [2.22, 8.767, 18.058], [6.698, 3.523, 16.914], [8.862, 5.583, 18.122], [7.278, 9.766, 18.63], [2.209, 7.03, 17.133], [5.476, 7.062, 21.895], [6.472, 3.343, 14.832], [3.821, 9.998, 18.609], [10.1, 6.569, 16.833], [7.222, 0.513, 22.255], [3.728, 5.766, 22.267], [5.887, 8.745, 15.998], [0.155, 7.893, 14.542], [0.386, 9.394, 18.594], [3.726, 9.646, 20.779], [4.31, 7.405, 18.294], [2.073, 9.619, 16.292], [7.226, 5.767, 22.273], [7.62, 7.209, 17.684], [8.976, 8.532, 20.505], [2.573, 1.671, 17.23], [9.48, 3.779, 14.747], [5.475, 3.282, 20.501], [0.233, 5.767, 22.276], [1.972, 1.808, 21.887], [8.545, 4.376, 16.464], [8.887, 0.644, 18.218], [6.394, 4.86, 13.556], [5.455, 8.509, 13.325], [0.227, 9.648, 20.781], [0.22, 0.513, 22.256], [8.978, 7.065, 21.901], [0.848, 0.712, 16.289], [7.225, 4.4, 20.798], [5.054, 4.79, 16.697], [3.723, 2.956, 22.316], [0.23, 8.211, 22.314], [0.483, 2.785, 15.896], [3.758, 2.987, 15.029], [5.242, 2.018, 17.156], [9.336, 6.905, 12.976], [9.08, 8.325, 16.149], [8.375, 5.167, 13.73], [2.624, 9.109, 13.401], [1.13, 0.653, 14.249], [7.887, 8.099, 14.39]]}, "run_times": ["melt and quench of 2 cells with the learned potential PET-MAD, 64 runs (153 atoms): 1,870 to 5,090 s each on 4 vCPUs (AMD EPYC, Intel Xeon).", "r²SCAN relaxation, 128 runs (153 atoms): 103 to 1,250 s each on 16 vCPUs (AMD EPYC, Intel Xeon).", "HSE06 single point, 4 runs (153 atoms): 381 to 768 s each on 16 vCPUs (AMD EPYC, Intel Xeon)."]}